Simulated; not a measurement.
{"formula": "Rb5SbO5", "space_group": "C2", "property": "electric field gradients and quadrupole couplings", "method": {"name": "r²SCAN", "program": "dft", "known_error": "In our tests on 74 crystals, 83 quadrupole couplings of various elements lay typically 10% from the measured ones, and within 25% four times in five, though small ones can be far off."}, "notes": ["The gradients are for atoms at rest. Vzz is the tensor's principal value of largest size. A coupling is the size of eQVzz/h, for the isotope's tabulated quadrupole moment Q (Stone, IAEA, INDC(NDS)-0833, 2021). A site's number counts its element's sites in the structure's order.", "Spin–orbit coupling is left out, which can move the gradients at and beside Sb. In our tests it moved some heavy elements' by next to nothing, and Bi's in Bi₂Se₃ by over half.", "The remaining notes are on the crystal's structure and ground state.", "The gap in r²SCAN is typically 20 to 30% too narrow, by our tests."], "caution": "The crystal's structure or ground state is in some doubt; see the notes after the results.", "values": {"sites": {"Rb1": {"Vzz_1e21_V_per_m2": -19.3, "asymmetry": 0.6, "isotope": "87Rb", "quadrupole_coupling_size_MHz": 62.4, "highest_NQR_line_MHz": 33.0}, "Rb2": {"Vzz_1e21_V_per_m2": 10.9, "asymmetry": 0.67, "isotope": "87Rb", "quadrupole_coupling_size_MHz": 35.3, "highest_NQR_line_MHz": 18.9}, "Rb3": {"Vzz_1e21_V_per_m2": 7.28, "asymmetry": 0.22, "isotope": "87Rb", "quadrupole_coupling_size_MHz": 23.5, "highest_NQR_line_MHz": 11.8}, "Sb": {"Vzz_1e21_V_per_m2": 5.65, "asymmetry": 0.54, "Vzz_axis": "along b (towards a neighbouring O)", "isotope": "121Sb", "quadrupole_coupling_size_MHz": 74.2, "highest_NQR_line_MHz": 21.2}, "O1": {"Vzz_1e21_V_per_m2": 9.48, "asymmetry": 0.15, "isotope": "17O", "quadrupole_coupling_size_MHz": 5.87, "highest_NQR_line_MHz": 1.75}, "O2": {"Vzz_1e21_V_per_m2": 10.4, "asymmetry": 0.46, "isotope": "17O", "quadrupole_coupling_size_MHz": 6.46, "highest_NQR_line_MHz": 1.87}, "O3": {"Vzz_1e21_V_per_m2": 10.4, "asymmetry": 0.54, "isotope": "17O", "quadrupole_coupling_size_MHz": 6.44, "highest_NQR_line_MHz": 1.84}}}, "structure": {"cell": {"a": 11.802, "b": 5.932, "c": 7.21, "beta": 110.4}, "sites": [["Rb", "2a", 0, 0, 0], ["Rb", "4c", 0.161, 0.4294, 0.3258], ["Rb", "4c", 0.194, 0.4113, 0.8076], ["Sb", "2b", 0, 0.9385, 0.5], ["O", "2b", 0, 0.2632, 0.5], ["O", "4c", 0.1253, 0.8862, 0.3772], ["O", "4c", 0.1264, 0.8669, 0.7634]], "relaxed_in": "r²SCAN", "starting_structure": "a calculated one from the Open Quantum Materials Database"}, "ground_state": {"method": "r²SCAN", "program": "dft", "energy_above_hull_meV_per_atom": 56, "magnetic_order": "none"}, "notes_on_the_results": {"notes": ["By Löwdin's projections, Sb's p orbital along the axis of Vzz holds 0.66 electrons, and the two across it 0.63 each on average. These counts move charge from anions to cations, so they compare only between sites with like neighbours, and to about 0.03 electron. In our tests an imbalance of under 0.2 electron followed the gradient poorly.", "The remaining notes are on the crystal's structure and ground state.", "The crystal lies 56 meV per atom above another structure of this formula, one built by analogy with a form of Na₅TaO₅, in space group C2/c."]}, "run_times": {"this_property": ["r²SCAN single point with electric field gradients (11 atoms, 200 k-points): 48 s on 4 vCPUs (Intel Xeon).", "r²SCAN single point (11 atoms, 200 k-points): 74 s on 4 vCPUs (Intel Xeon).", "Together these used 8.1 vCPU-minutes."]}}